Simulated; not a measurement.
{"formula": "SrSiO3", "space_group": "P-1", "property": "dielectric response", "method": {"name": "r²SCAN perturbation theory, at 0 K", "program": "dft", "known_error": "In our tests against measurements, in r²SCAN, electronic permittivities of main-group and closed-shell compounds were typically 4% too high (65 crystals), and static ones under 20 were 4% off (85, mostly measured at room temperature)."}, "notes": ["The indices and the reflectance, at normal incidence, hold well below the gap and above the vibrations, and the polarisability is by Clausius and Mossotti's relation. A single permittivity is a mean over directions, and the single index and the reflectance follow from the mean electronic permittivity. The principal indices are listed lowest first, and the birefringence is their spread.", "Tensors have x along a and y in the plane of a and b, and a Born tensor is that of the atom at its site's listed position, with a row for each direction of the field. An element's sites are numbered in the structure's order.", "The listed frequencies are harmonic, at Γ and transverse, with each degenerate set given once. Stability away from Γ wasn't calculated.", "The remaining notes are on the crystal's structure and ground state.", "A real form can lie above another if it is made at high pressure or temperature. DFT can also misrank two forms, as r²SCAN puts rutile above anatase, and hcp Co above bcc.", "The gap in r²SCAN is typically 20 to 30% too narrow, by our tests."], "caution": "The crystal's structure or ground state is in some doubt; see the notes after the results.", "structure": {"cell": {"a": 6.944, "b": 6.957, "c": 9.706, "alpha": 69.55, "beta": 83.26, "gamma": 75.48}, "sites": [["Sr", "2i", 0.0788, 0.4124, 0.3374], ["Sr", "2i", 0.2401, 0.2511, 0.9976], ["Sr", "2i", 0.4129, 0.7704, 0.3489], ["Si", "2i", 0.0444, 0.018, 0.7045], ["Si", "2i", 0.2692, 0.7698, 0.9787], ["Si", "2i", 0.3849, 0.6636, 0.7071], ["O", "2i", 0.032, 0.7413, 0.3943], ["O", "2i", 0.1336, 0.6035, 0.0555], ["O", "2i", 0.1364, 0.1009, 0.2611], ["O", "2i", 0.1372, 0.9938, 0.8621], ["O", "2i", 0.2342, 0.894, 0.6222], ["O", "2i", 0.2732, 0.4757, 0.7377], ["O", "2i", 0.3823, 0.8372, 0.0824], ["O", "2i", 0.4254, 0.3718, 0.4003], ["O", "2i", 0.4403, 0.6866, 0.8613]], "relaxed_in": "r²SCAN", "starting_structure": "a calculated one from the Materials Project"}, "values": {"static_permittivity": 7.97, "electronic_permittivity": 2.73, "ionic_permittivity": 5.24, "refractive_index": 1.65, "principal_refractive_indices": [1.639, 1.652, 1.666], "birefringence": 0.027, "reflectance_below_the_gap": 0.06, "electronic_polarisability_Å3_per_formula_unit": 6.19, "static_permittivity_tensor": [[8.04, -0.02, -0.32], [-0.02, 7.92, -0.08], [-0.32, -0.08, 7.96]], "electronic_permittivity_tensor": [[2.72, -0.04, 0.01], [-0.04, 2.75, 0], [0.01, 0, 2.73]], "born_charges_e": [{"site": "Sr1", "mean": 2.49, "tensor": [[2.54, 0.14, 0.05], [0.16, 2.48, 0.05], [0, 0.04, 2.45]]}, {"site": "Sr2", "mean": 2.44, "tensor": [[2.52, 0.02, -0.21], [0.02, 2.51, -0.17], [-0.13, -0.1, 2.28]]}, {"site": "Sr3", "mean": 2.47, "tensor": [[2.31, -0.34, 0.16], [-0.31, 2.42, 0.06], [0.15, 0.04, 2.68]]}, {"site": "Si1", "mean": 2.97, "tensor": [[2.93, -0.19, 0.16], [-0.37, 3.06, -0.18], [0.21, -0.22, 2.93]]}, {"site": "Si2", "mean": 2.95, "tensor": [[2.9, 0.07, 0.19], [0.05, 2.9, 0.13], [0.05, 0.03, 3.05]]}, {"site": "Si3", "mean": 2.9, "tensor": [[2.73, -0.29, -0.06], [-0.2, 3.08, 0.22], [-0.09, 0.25, 2.88]]}, {"site": "O1", "mean": -1.83, "tensor": [[-1.49, 0.04, 0.04], [0.07, -2.15, 0.37], [0.04, 0.38, -1.85]]}, {"site": "O2", "mean": -1.78, "tensor": [[-1.9, -0.22, 0.21], [-0.22, -1.76, 0.16], [0.28, 0.22, -1.69]]}, {"site": "O3", "mean": -1.85, "tensor": [[-1.96, -0.2, 0.17], [-0.08, -1.96, 0.12], [0.11, 0.11, -1.61]]}, {"site": "O4", "mean": -1.78, "tensor": [[-1.54, 0.12, -0.64], [0.12, -1.65, 0.16], [-0.61, 0.17, -2.14]]}, {"site": "O5", "mean": -1.76, "tensor": [[-1.63, 0.72, 0.01], [0.75, -2.15, -0.03], [0.05, -0.01, -1.51]]}, {"site": "O6", "mean": -1.81, "tensor": [[-1.99, -0.07, 0.14], [-0.18, -1.83, 0.15], [0.11, 0.11, -1.62]]}, {"site": "O7", "mean": -1.82, "tensor": [[-1.83, -0.14, -0.3], [-0.14, -1.74, -0.21], [-0.32, -0.25, -1.89]]}, {"site": "O8", "mean": -1.82, "tensor": [[-2.05, 0.24, 0.14], [0.2, -1.57, -0.17], [0.17, -0.15, -1.83]]}, {"site": "O9", "mean": -1.76, "tensor": [[-1.54, 0.11, -0.04], [0.14, -1.62, -0.66], [-0.02, -0.63, -2.12]]}], "infrared_active_frequencies_cm-1": [56, 100, 109, 120, 128, 141, 154, 159, 175, 178, 187, 202, 213, 239, 249, 288, 295, 316, 342, 353, 378, 382, 395, 455, 459, 471, 480, 483, 495, 572, 642, 684, 724, 855, 919, 924, 938, 944, 963, 984, 1004, 1022], "permittivity_that_each_adds": [0.23, 0.15, 0.17, 0.02, 0.6, 0.15, 0.58, 0.51, 0.56, 0.31, 0.05, 0.01, 0.17, 0.13, 0.28, 0.04, 0.06, 0.02, 0.1, 0.0, 0.02, 0.07, 0.07, 0.06, 0.07, 0.04, 0.09, 0.06, 0.02, 0.0, 0.02, 0.09, 0.08, 0.0, 0.01, 0.02, 0.07, 0.12, 0.09, 0.03, 0.02, 0.06], "other_optical_frequencies_cm-1": [62, 76, 79, 100, 108, 111, 124, 127, 144, 162, 168, 179, 193, 206, 214, 235, 237, 246, 291, 296, 321, 335, 346, 369, 379, 403, 444, 459, 466, 484, 494, 497, 579, 636, 727, 731, 856, 914, 926, 936, 945, 971, 981, 1022, 1037], "highest_polar_longitudinal_frequency_cm-1": 1085}, "measured": ["Measured on SrSiO3 (monoclinic): refractive index 1.599 (at 589 nm, smaller of two listed indices).", "Measured on SrSiO3 (C2/c): static permittivity 7 (approximate value)."], "ground_state": {"method": "r²SCAN", "program": "dft", "energy_above_hull_meV_per_atom": 16, "magnetic_order": "none"}, "notes_on_the_results": {"notes": ["Of the 5.24 that the ions add to the mean permittivity, 0.60 comes from the vibration at 128 cm⁻¹ (kinetic energy 66% Sr and 24% O), 0.58 from that at 154 cm⁻¹ (44% O, 43% Sr and 13% Si) and 0.56 from that at 175 cm⁻¹ (51% Sr, 39% O and 10% Si). The lowest vibration that adds 0.1 or more is at 56 cm⁻¹ (76% Sr and 19% O), and adds 0.23. The polar vibrations' mean frequency, weighted by what each adds and taken over inverse squares, is 149 cm⁻¹.", "The lowest optical vibration's kinetic energy is 76% Sr and 19% O, and the highest one's 52% O and 47% Si.", "The structure's symmetry forbids piezoelectricity.", "The remaining notes are on the crystal's structure and ground state.", "The crystal lies 16 meV per atom above another structure of this formula, a measured one (COD 2006166) in space group C2/c."]}, "run_times": {"this_property": ["r²SCAN DFPT Γ-point phonons, permittivity and Born charges with their ground state (30 atoms, 24 k-points): 13 min on 16 vCPUs (AMD EPYC)."]}}